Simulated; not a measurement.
{"series": "Capture at the levels of Mg_Si–N_C in 4H-SiC", "what_changes": "the charge", "about": "These values are gathered from the members' own records, and the series may have further members that aren't given here. A pair of members is compared in the methods that have both. The methods disagree on it if two put it in opposite orders, each by more than any stated margin, and it's otherwise too close to tell if one is within that margin. Signs are counted likewise. A percentage is null where the mean size is within the margin. Agreement between methods doesn't show that they're right.", "quantities": [{"quantity": "the level above the valence band, in eV", "methods_and_checks": ["DFT, in supercells of 120 to 224 sites, with the screened hybrid HSE06, r²SCAN with 1/ε∞ of exact exchange (DD-r²SCAN), the middle-range hybrid HISS and plain r²SCAN. Each has its own band edges and its own curves, along the line between the two charges' minima. A small v is a vacancy. HSE06's levels passed their lab check, missing 55 measured ones, mostly in Si, Ge and GaN, by 0.13 eV on average (10% of the gap), while HISS's and r²SCAN's failed it. HSE06's differences within a host missed by 0.14 eV, nearly their own mean size, its only three in oxides were about 0.4 eV too shallow, and no gate oxide or silicon nitride was checked."], "members": [{"member": "(+1/0)", "note": "It lies on the hexagonal site of C and the quasi-cubic site of Si. Its own record has further notes.", "HSE06": 0.29, "DD-r²SCAN": 0.41, "HISS": 0.46, "r²SCAN": 0.03}, {"member": "(0/-1)", "note": "It lies on the hexagonal site of C and the quasi-cubic site of Si. Its own record has further notes.", "HSE06": 0.69, "DD-r²SCAN": 0.85, "HISS": 0.95, "r²SCAN": 0.43}], "agreement": {"margin": 0.03, "all methods": {"on_each_member's_sign": {"disagree": 0}, "on_each_pair's_order": {"disagree": 0}}, "DD-r²SCAN against HSE06": {"on_each_member's_sign": {"agree": 2, "disagree": 0}, "on_each_pair's_order": {"disagree": 0}, "mean_difference": 0.14, "mean_absolute_difference_as_percent_of_the_mean_size": 28.6, "mean_absolute_difference_in_changes_between_members_as_percent_of_their_mean_size": 10.0}, "HISS against HSE06": {"on_each_member's_sign": {"agree": 2, "disagree": 0}, "on_each_pair's_order": {"disagree": 0}, "mean_difference": 0.215, "mean_absolute_difference_as_percent_of_the_mean_size": 43.9, "mean_absolute_difference_in_changes_between_members_as_percent_of_their_mean_size": 22.5}, "r²SCAN against HSE06": {"on_each_member's_sign": {"disagree": 0}, "on_each_pair's_order": {"disagree": 0}, "mean_difference": -0.26, "mean_absolute_difference_as_percent_of_the_mean_size": 53.1, "mean_absolute_difference_in_changes_between_members_as_percent_of_their_mean_size": 0.0}}}, {"quantity": "the mean of the two charges' relaxation energies, in eV", "methods_and_checks": ["DFT, in supercells of 120 to 224 sites, with the screened hybrid HSE06, r²SCAN with 1/ε∞ of exact exchange (DD-r²SCAN), the middle-range hybrid HISS and plain r²SCAN. Each has its own band edges and its own curves, along the line between the two charges' minima. A small v is a vacancy. These missed their lab check: 20 in HSE06, mostly in GaN, were too large by 0.17 eV on average (53% of their mean), as an offset and not a factor, though changes within a host were good to 28%."], "members": [{"member": "(+1/0)", "note": "It lies on the hexagonal site of C and the quasi-cubic site of Si. Its own record has further notes.", "HSE06": 0.32, "DD-r²SCAN": 0.33, "HISS": 0.41, "r²SCAN": 0.23}, {"member": "(0/-1)", "note": "It lies on the hexagonal site of C and the quasi-cubic site of Si. Its own record has further notes.", "HSE06": 0.36, "DD-r²SCAN": 0.39, "HISS": 0.48, "r²SCAN": 0.25}], "agreement": {"margin": 0.03, "all methods": {"on_each_member's_sign": {"agree": 2, "disagree": 0}, "on_each_pair's_order": {"agree": 0, "disagree": 0}}, "DD-r²SCAN against HSE06": {"on_each_member's_sign": {"agree": 2, "disagree": 0}, "on_each_pair's_order": {"disagree": 0}, "mean_difference": 0.02, "mean_absolute_difference_as_percent_of_the_mean_size": 5.9, "mean_absolute_difference_in_changes_between_members_as_percent_of_their_mean_size": 50.0}, "HISS against HSE06": {"on_each_member's_sign": {"agree": 2, "disagree": 0}, "on_each_pair's_order": {"disagree": 0}, "mean_difference": 0.105, "mean_absolute_difference_as_percent_of_the_mean_size": 30.9, "mean_absolute_difference_in_changes_between_members_as_percent_of_their_mean_size": 75.0}, "r²SCAN against HSE06": {"on_each_member's_sign": {"agree": 2, "disagree": 0}, "on_each_pair's_order": {"agree": 0, "disagree": 0}, "mean_absolute_difference_as_percent_of_the_mean_size": 29.4, "mean_absolute_difference_in_changes_between_members_as_percent_of_their_mean_size": 50.0}}}, {"quantity": "the classical barrier to capturing a hole, in eV, where the level is in the gap and the curves give one under 2.5", "methods_and_checks": ["DFT, in supercells of 120 to 224 sites, with the screened hybrid HSE06, r²SCAN with 1/ε∞ of exact exchange (DD-r²SCAN), the middle-range hybrid HISS and plain r²SCAN. Each has its own band edges and its own curves, along the line between the two charges' minima. A small v is a vacancy. These missed their lab check: half of 16 in HSE06 were 0.12 to 2.3 eV where the measured activation energy is under 0.09, so a high one doesn't show that the real capture is slow."], "members": [{"member": "(+1/0)", "note": "It lies on the hexagonal site of C and the quasi-cubic site of Si. Its own record has further notes.", "HSE06": 0.0, "DD-r²SCAN": 0.01, "HISS": 0.01, "r²SCAN": 0.04}, {"member": "(0/-1)", "note": "It lies on the hexagonal site of C and the quasi-cubic site of Si. Its own record has further notes. HSE06's is 0.1 to 0.2, by where the extension begins. DD-r²SCAN's, HISS's and r²SCAN's rest on an extended curve. In HSE06 the range of the hole's barrier includes an extension from a point at which two orbitals seem to mix, which tends to be too high."}]}]}